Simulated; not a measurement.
{"step": "cyclo[C(CHCH2)CHCHCHCHCH]* → cyclo[C(CHCH)CHCHCHCHCH]* + H*", "face": "Ru(0001)", "about": "Part of a network of reactions for the thermal atomic layer deposition of Ru on itself. The slab was cut from the crystal at rev-vdW-DF2's lattice (a = 2.711, c = 4.276 Å), and is 6.4 Å thick, with its lowest 50% of atoms held. In rev-vdW-DF2's tests of this slab with Cl, CO and an adatom, a finer k-mesh than the energies' moved an energy of adsorption by up to 0.01 eV (0.5%), a wider cell (where the site was the same) by 0.01 eV (0.6%), and more held layers by 0.07 eV (3.3%), where the percentages are of those energies' mean size.", "method": "Plane-wave PAW DFT in our DFT code. rev-vdW-DF2 made the structures and vibrations, from starts that learned potentials proposed, and r²SCAN+rVV10, optB88-vdW and RPBE are single points on those structures. optB88-vdW is close kin to rev-vdW-DF2, so their agreement shows little, and RPBE has no dispersion, so it binds large fragments too weakly. A star marks what is adsorbed. Each fragment is alone in its cell on a clean face, where a film that grows is crowded and rough. Energies are electronic, with no zero-point energy unless they say so. The slab is Ru64, with its lowest 32 atoms held, in a cell of 1.02 nm² by 22.5 Å, with a dipole correction. Its k-mesh is 2×2 shifted for structures and 3×3 shifted for energies, which are extrapolated from a Gaussian smearing of 0.2 eV. Each energy had a search for lower electronic states. rev-vdW-DF2's also tested for a magnet, and the other methods have spin only where it found one. Wavenumbers are with the slab held still, so by the reduced mass the stretch of a bond to one of its atoms is too low, by up to about half where that atom is much the lighter. Reactants and products are each at their lowest found, and apart, from runs that aren't among those timed here. Free molecules and solids were relaxed in rev-vdW-DF2 too, in cells and meshes of their own, and each method has one cutoff for them and the slab. Atoms count as bonded within 1.22 times the sum of their covalent radii plus 0.1 Å, and hollows of different stacking aren't told apart.", "search": "The learned potential PET-MAD began 18 scans and 40 guesses with the bonds half made, and refined the lowest, which it also tried at 24 other places. Another learned potential climbed from 32 copies of the lowest tops. DFT tried 2 of the lowest paths, and a lower one may exist. Moves between sites and conformers are taken to be faster than the step. One calculator jumped between all these structures, which is the likely cause of any warning on its trajectory's energy.", "known_errors": ["Against 15 barriers of small molecules on Ru, Rh, Ir and NiAl, derived from measurements (three are those of functionals that match molecular beams, one of them RPBE), the mean absolute error was 0.41 eV (46% of the mean size) in rev-vdW-DF2, 0.50 (55%) in r²SCAN+rVV10, 0.35 (39%) in optB88-vdW and 0.16 (18%) in RPBE. On average rev-vdW-DF2 put the 7 from the gas 0.56 eV (77%) too low, the 5 splittings on the surface 0.29 eV (31%) too low and the 3 recombinations 0.28 eV (22%) too high. In rev-vdW-DF2, 29 differences between them of over 0.2 eV (0.87 on average) were 58% off, and 86% had the right sign. So rev-vdW-DF2 missed our pass mark (0.2 eV and 25%, with differences under 50% off and 85% right in sign). RPBE met it. Trends between faces are barely tested. No measured case had a halogen, a precursor or a large ligand, or was on Mo or a silicide.", "A random 162 steps were searched again on PET-MAD alone, about three times as hard and from another seed. In rev-vdW-DF2 its top was over 0.1 eV lower (about 14% of a typical barrier) in 24, and that much higher in 11. Only 10 of the lower ones were converged saddles that lead to the products, and those were at most 0.5 eV lower.", "As a test of the program alone, VASP made r²SCAN+rVV10 single points on the same structures for 1099 steps of smaller fragments without spin. Its barriers differed from our DFT code's by a mean 0.004 eV (0.6% of their mean size), and by at most 0.03."], "outcome": "The top is a saddle that was converged on DFT's forces, with a negative curvature along its mode. DFT relaxations from its two sides gave the structures before and after it. Those could stop at 0.05 eV/Å, so either may be a shelf and no true minimum.", "top_above_the_reactants_eV": {"rev-vdW-DF2": 0.5, "r²SCAN+rVV10": 0.5, "optB88-vdW": 0.57, "RPBE": 0.56, "range": "0.07 eV, 13% of their mean size (0.07 eV without RPBE)"}, "top_above_the_free_molecule_eV": {"rev-vdW-DF2": -3.25, "r²SCAN+rVV10": -3.81, "optB88-vdW": -2.82, "RPBE": -0.75, "range": "3.06 eV, 115% of their mean size (0.99 eV without RPBE)", "signs": "agree"}, "reaction_energy_eV": {"rev-vdW-DF2": -0.22, "r²SCAN+rVV10": -0.26, "optB88-vdW": -0.16, "RPBE": -0.18, "range": "0.10 eV, 49% of their mean size (0.10 eV without RPBE)", "signs": "agree"}, "rates": {"about": "By transition-state theory, at kT/h over the highest in free energy of the top and the two sides, with no tunnelling, diffusion or count of equivalent paths. Where two fragments meet, a constant is per site, and is to be multiplied by both coverages. The adsorbate's atoms vibrate harmonically on a rigid slab, with imaginary modes and those under 50 cm⁻¹ raised to that, which understates the entropy of what is loosely bound.", "°C": [200, 300, 400], "forward": {"rev-vdW-DF2_zero_point_change_to_the_top_eV": -0.14, "rev-vdW-DF2_prefactor_over_the_top_at_300_°C_per_s": "5.4e+12", "log10_rate_constant_per_s": {"rev-vdW-DF2": [8.8, 9.5, 10.1], "r²SCAN+rVV10": [8.8, 9.5, 10.1], "optB88-vdW": [8.1, 8.9, 9.5], "RPBE": [8.2, 9.0, 9.6], "range": [0.7, 0.6, 0.6], "range_without_RPBE": [0.7, 0.6, 0.6]}}, "backward": {"rev-vdW-DF2_zero_point_change_to_the_top_eV": -0.01, "rev-vdW-DF2_prefactor_over_the_top_at_300_°C_per_s": "1.0e+13", "log10_rate_constant_per_s": {"rev-vdW-DF2": [5.3, 6.7, 7.7], "r²SCAN+rVV10": [4.9, 6.4, 7.4], "optB88-vdW": [5.3, 6.7, 7.7], "RPBE": [5.2, 6.6, 7.6], "range": [0.4, 0.3, 0.3], "range_without_RPBE": [0.4, 0.3, 0.3]}}, "from_the_gas": {"about": "Of an ideal gas that is trapped at every collision, and then either leaves or takes this step, on 15 sites a nm².", "collisions_per_site_and_s_at_10_Pa": [7900.0, 7200.0, 6600.0], "log10_chance_per_collision": {"rev-vdW-DF2": [0.0, 0.0, 0.0], "r²SCAN+rVV10": [0.0, 0.0, 0.0], "optB88-vdW": [0.0, 0.0, 0.0], "RPBE": [0.0, 0.0, -0.3], "range": [0.0, 0.0, 0.3], "range_without_RPBE": [0.0, 0.0, 0.0]}}}, "in_rev-vdW-DF2": {"apart": {"cyclo[C(CHCH2)CHCHCHCHCH]*": "C to 3 Ru; C to 1 Ru (×5)", "cyclo[C(CHCH)CHCHCHCHCH]*": "C to 3 Ru; C to 1 Ru (×5)", "H*": "H to 3 Ru"}, "along_the_path": {"before": {"eV_against_the_top_on_the_structures_mesh": -0.34, "parting_C1–H2_Å": 1.13, "bonded": "C to 3 Ru; C to 1 Ru (×6)"}, "top": {"eV_against_the_top_on_the_structures_mesh": 0.0, "parting_C1–H2_Å": 1.56, "bonded": "C to 3 Ru; H to 1 Ru; C to 1 Ru (×6)"}, "after": {"eV_against_the_top_on_the_structures_mesh": -0.61, "parting_C1–H2_Å": 3.04, "bonded": "C to 3 Ru; H to 3 Ru; H to 1 Ru; C to 1 Ru (×6)"}}, "at_the_top": {"bonds_to_the_slab_Å": {"C1–Ru(s)": [2.08, 2.19, 2.32], "H2–Ru(s)": [1.68], "C4–Ru(s)": [2.16], "C7–Ru(s)": [2.15], "C9–Ru(s)": [2.48], "C11–Ru(s)": [2.2], "C13–Ru(s)": [2.37], "C15–Ru(s)": [2.18]}, "own_bonds_Å": {"C1–C4": 1.45, "C4–C6": 1.45, "C6–C7": 1.45, "C7–C9": 1.45, "C9–C11": 1.43, "C11–C13": 1.46, "C6–C15": 1.46, "C13–C15": 1.43}, "bader_charge_e": -0.73, "bader_charges_e": {"C1": -0.33, "C4": -0.1, "C6": -0.05, "C7": -0.12, "C9": -0.1, "C11": -0.1, "C13": -0.11, "C15": -0.11}, "work_function_eV": {"clean": 5.3, "with_it": 4.09}, "d_band_centre_of_the_bonded_atoms_when_clean_eV": -1.46, "largest_move_of_a_slab_atom_Å": 0.12, "wavenumbers_cm-1": "847i 89 101 173 258 280 314 348 437 456 476 481 494 514 559 613 633 733 746 760 765 808 847 858 886 912 959 978 1048 1103 1110 1146 1167 1247 1321 1339 1355 1384 1404 1432 1773 2559 3012 3018 3031 3056 3061 3069", "structure_Å": "C1 0.00 0.00 1.56; H2 0.19 1.54 1.78; H3 0.97 -0.41 2.00; C4 -1.17 -0.59 2.18; H5 -1.03 -1.49 2.79; C6 -2.50 -0.02 2.13; C7 -2.74 1.41 2.14; H8 -1.97 2.07 2.54; C9 -4.11 1.90 2.15; H10 -4.26 2.94 2.44; C11 -5.23 1.01 2.20; H12 -6.17 1.37 2.63; C13 -4.97 -0.42 2.18; H14 -5.78 -1.09 2.49; C15 -3.63 -0.92 2.24; H16 -3.45 -1.93 2.61; Ru(s) 1.47 -0.94 0.03; Ru(s) 0.10 1.48 0.10; Ru(s) -1.26 -0.96 0.05; Ru(s) -2.63 1.47 -0.01; Ru(s) -5.35 1.44 0.05; Ru(s) -4.02 -0.98 0.09"}}, "notes": ["No barrier was sought between the gas and its adsorbed state."], "run_times": ["a search for a fragment's poses with the learned potential PET-MAD (80 atoms): 510 s on 16 vCPUs (AMD EPYC).", "a search for a step's saddles with the learned potential PET-MAD (80 atoms): 316 s on 16 vCPUs (AMD EPYC).", "rev-vdW-DF2 search for a saddle and its ends in our DFT code, with the learned potential PET-MAD choosing the steps (80 atoms): 566 s on 16 vCPUs (AMD EPYC).", "rev-vdW-DF2 relaxation of a slab in our DFT code (64 atoms): 29 s on 16 vCPUs (AMD EPYC).", "rev-vdW-DF2 single point on a slab in our DFT code, with a search for lower electronic states, 3 runs (64 to 80 atoms): 16 to 310 s each on 16 vCPUs (AMD EPYC).", "r²SCAN+rVV10 single point on a slab in our DFT code, with a search for lower electronic states, 2 runs (64 to 80 atoms): 126 to 130 s each on 16 vCPUs (AMD EPYC).", "optB88-vdW single point on a slab in our DFT code, with a search for lower electronic states, 2 runs (64 to 80 atoms): 32 to 63 s each on 16 vCPUs (AMD EPYC).", "RPBE single point on a slab in our DFT code, with a search for lower electronic states, 2 runs (64 to 80 atoms): 24 to 33 s each on 16 vCPUs (AMD EPYC).", "searches for saddles and their ends with a learned potential, and not DFT (80 atoms): 13 s on one shared H100.", "rev-vdW-DF2 force constants of an adsorbate by finite differences in our DFT code, 3 runs (80 atoms): 359 to 445 s each on 16 vCPUs (AMD EPYC)."]}